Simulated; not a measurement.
{"formula": "LaInBi2", "space_group": "P4/mmm", "property": "Bader charges", "method": {"name": "r²SCAN+rVV10, with Bader's analysis of the density", "program": "our DFT code", "known_error": "In our tests on over 100 crystals, our DFT code's and VASP's mean charges of an element differed by 0.01 e in the median, and by about 0.3 e at most, in perchlorates, where our DFT code's match a calculation with all the electrons."}, "notes": ["A Bader charge is not an oxidation state: in a salt it's usually smaller, and in an alloy it also counts how the atoms share the space.", "Our own script averages the atoms' charges, and gives any maximum of the density on a bond between two like atoms of a non-metal or metalloid to those atoms.", "Electrons between the atoms, as in an electride, count as an atom's unless the density has a maximum there.", "The values leave out spin–orbit coupling."], "values": {"mean_charges_e": {"La": 1.34, "In": 0.14, "Bi": -0.74}, "mean_basin_volumes_Å3": {"La": 24.4, "In": 27.2, "Bi": 36.0}}, "structure": {"cell": {"a": 4.318, "c": 6.626}, "sites": [["La", "1a", 0, 0, 0], ["In", "1b", 0, 0, 0.5], ["Bi", "2h", 0.5, 0.5, 0.2457]], "relaxed_in": "r²SCAN+rVV10", "starting_structure": "a calculated one from the Alexandria database"}, "ground_state": {"method": "r²SCAN+rVV10", "program": "our DFT code", "energy_above_hull_meV_per_atom": 88, "magnetic_order": "none"}, "notes_on_the_results": {"notes": ["The remaining notes are on the crystal's structure and ground state.", "Another structure of this formula, one built by analogy with a form of LaGaBi₂, in space group P6/mmm, lies 80 meV per atom below the crystal."]}, "run_times": {"this_property": ["Our DFT code, r²SCAN+rVV10 single point with Bader charges (4 atoms, 1,690 k-points): 31 s on 4 vCPUs (Intel Xeon)."]}}